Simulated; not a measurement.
{"formula": "NaSrCuF6", "space_group": "P312", "property": "relaxed structure and formation energy", "method": {"name": "r²SCAN", "program": "dft", "known_error": "On oxides and halides in our tests, it missed measured formation enthalpies by 0.07 eV per atom and volumes by 1% on average. Its competing phases and elements may have used any of our builds. Put on one zero, their energies agreed within 0.13 meV per atom in nine of ten, but about one magnetic run in fifty ended in another state."}, "notes": ["A learned potential took the relaxation's first steps, and DFT finished it. No distortion of lower symmetry was looked for, except any that an order of spins or orbitals brings, so the crystal may be unstable against one.", "The hull is built from a list of measured and predicted phases of these elements, in the same method. Most of those were relaxed by a learned potential and then loosely by DFT, which in a few left the potential's cell as it was.", "In our tests the cohesive energies of 22 transition metals missed by 0.4 eV per atom on average, and a compound carries its elements' errors in proportion.", "The formation energy is relative to bcc Na, fcc Sr (ferromagnetic in r²SCAN, unlike the real metal; the moments lower that metal by about 8 meV per Sr atom), fcc Cu and F₂ molecules.", "Our list of phases has no other structure of this formula, so none was compared.", "Its gap is called direct or indirect in the zone of the magnetic cell, which is twice as large as the crystal's primitive cell and folds its bands.", "r²SCAN can choose the wrong magnetic order, or give one to a crystal that really has none."], "caution": "Some of these results are doubtful; see the notes after them.", "values": {"formation_energy_eV_per_atom": -2.845, "energy_above_hull_meV_per_atom": 4, "cohesive_energy_eV_per_atom": 4.18, "band_gap_eV": 2.3, "gap_is_direct": true, "least_direct_gap_eV": 2.3, "density_g_per_cm3": 3.69, "volume_Å3_per_atom": 14.4, "magnetic_order": "antiferromagnetic", "kind_of_order_is_decided_in_this_method": true, "net_moment_μB_per_formula_unit": 0.0, "dimensions_of_bonding": 3, "is_polar": false, "nearest_neighbours_Å": {"Cu–F": 1.89, "Na–F": 2.23, "Sr–F": 2.44}, "neighbours": {"Na": "6 F at 2.23 Å [NaF₆ octahedron, angles 73 to 98°]", "Sr": "6 F at 2.44 Å [SrF₆ octahedron, angles 85 to 99°]", "Cu": "6 F at 1.89 Å [CuF₆ octahedron]", "F": "1 Cu at 1.89 Å, 1 Na at 2.23 Å and 1 Sr at 2.44 Å"}, "shortest_distances_of_other_pairs_Å": {"Na–Cu": 3.14}, "lowest_mixture_of_other_formulas": [{"formula": "NaCuF4", "space_group": "Cmc2_1", "share_of_atoms": 0.667, "formation_energy_eV_per_atom": -2.153, "structure_is_from": "our own calculations"}, {"formula": "SrF2", "space_group": "Fm-3m", "share_of_atoms": 0.333, "formation_energy_eV_per_atom": -4.24, "structure_is_from": "the Materials Project"}], "energy_above_that_mixture_meV_per_atom": 4}, "structure": {"cell": {"a": 5.434, "c": 5.068}, "sites": [["Na", "1a", 0, 0, 0], ["Sr", "1d", "1/3", "2/3", 0.5], ["Cu", "1e", "2/3", "1/3", 0], ["F", "6l", 0.3799, 0.0489, 0.7858]], "relaxed_in": "r²SCAN", "before_relaxation": {"source": "a calculated one from the Alexandria database", "space_group": "P312", "cell": {"a": 5.524, "c": 5.121}, "sites": [["Na", "1a", 0, 0, 0], ["Sr", "1d", "1/3", "2/3", 0.5], ["Cu", "1e", "2/3", "1/3", 0], ["F", "6l", 0.3787, 0.0469, 0.7837]]}}, "notes_on_the_results": {"notes": ["The lowest orders that were compared lie within 1 meV per magnetic atom of each other, so in this method the crystal would order only below about 10 K, if at all, unless other pairs of spins couple more strongly.", "Through its 6 F, Na shares edges with 3 Cu, and corners with 6 Sr. Through its 6 F, Sr shares corners with 6 Na and 6 Cu. Through its 6 F, Cu shares edges with 3 Na, and corners with 6 Sr.", "Without a U, the gap in r²SCAN of a compound with moments on an open d shell can be several times too narrow."]}, "run_times": {"relaxation_and_ground_state": ["The learned potential PET-MAD, first guess at the structure, which DFT may not use (9 atoms): 18 s on 4 vCPUs (Intel Xeon).", "r²SCAN single point, 7 runs: from 4 s (9 atoms, 4×4×4 k-mesh, light settings) to 16 s (9 atoms, 392 k-points, spin-polarised) on 4 vCPUs (AMD EPYC), summing to 62 s.", "r²SCAN single point, 2 runs (spin-polarised): 6 s (18 atoms, 196 k-points) and 24 s (36 atoms, 16 k-points, light settings) on 16 vCPUs.", "r²SCAN relaxation (9 atoms, 81 k-points, spin-polarised, 5 steps): 11 s on 4 vCPUs (AMD EPYC).", "r²SCAN single point with band energies, 3 runs (18 atoms, 196 k-points, spin-polarised): from 9 s (bands at 21 k-points) to 46 s (bands at 37 k-points) on 16 vCPUs, summing to 68 s.", "Together these used 32 vCPU-minutes."]}}